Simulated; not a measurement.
{"formula": "Rb2TlInSe4", "space_group": "I-4", "property": "refractive index and optical absorption", "method": {"name": "r²SCAN+rVV10 by independent particles, moved to HSE06's gap, without excitons, local fields, phonons or spin–orbit coupling", "program": "dft", "known_error": "In our tests on 54 crystals with direct gaps over 1.2 eV, it missed the refractive index measured below the gap by 3% on average, while Abbe numbers were about a quarter too high, and absorption near the edge was often only half the measured."}, "notes": ["If p, d or f levels of Tl form a band edge, spin–orbit coupling mixes them, which can shrink the spread between polarisations.", "The onsets share the error of HSE06's gap. In our tests on 150 semiconductors to which it gave 1 to 4 eV, HSE06 missed the measured gap by 0.3 eV on average, and was up to about 1 eV too narrow in ionic ones.", "The remaining notes are on the crystal's structure and ground state.", "The gap in r²SCAN+rVV10 is typically 20 to 30% too narrow, by our tests."], "caution": "Some of these results are doubtful; see the notes after them.", "structure": {"cell": {"a": 7.829, "c": 8.754}, "sites": [["Rb", "2a", 0, 0, 0], ["Rb", "2c", 0, 0.5, 0.25], ["Tl", "2b", 0, 0, 0.5], ["In", "2d", 0, 0.5, 0.75], ["Se", "8g", 0.1737, 0.2551, 0.627]], "relaxed_in": "r²SCAN+rVV10", "starting_structure": "a calculated one from the Alexandria database"}, "values": {"refractive_index_at_long_wavelengths": 2.4, "electronic_permittivity": 5.74, "refractive_index_at_589_nm": 2.73, "refractive_index_at_589_nm_by_polarisation": {"across c": 2.82, "along c": 2.55}, "birefringence_at_long_wavelengths": 0.228, "birefringence_at_589_nm": 0.275, "abbe_number": null, "onset_of_direct_absorption_at_1_per_μm_eV": 1.73, "onset_above_band_gap_eV": 0.09, "onset_of_direct_absorption_at_10_per_μm_eV": 2.61, "direct_absorption_at_589_nm_per_μm": 2.3, "efficiency_of_an_ideal_solar_cell_0.5_μm_thick_by_direct_absorption_percent": 25.5}, "ground_state": {"method": "r²SCAN+rVV10", "program": "dft", "energy_above_hull_meV_per_atom": 53, "magnetic_order": "none"}, "notes_on_the_results": {"notes": ["Every transition is moved up by 0.43 eV, which makes the least direct gap 1.63 eV, as in HSE06. That is also its band gap.", "The transition across r²SCAN+rVV10's least direct gap, at Γ, is allowed: its Kane energy 2|p|²/m is 1.22 eV, as a mean over polarisations (0.00 across c and 3.7 along c).", "Some polarisation reaches 1 per μm at 1.65 eV, and at 2.30 eV all of them do, a spread of 0.65 eV. By axis, it is first reached at 2.30 eV across c and 1.65 eV along c.", "Up to 9 eV, the mean ε₂, smoothed by 0.1 eV, has peaks of 6.0 at 3.2 eV, 6.6 at 3.8 eV, 6.7 at 5.2 eV and 7.4 at 5.9 eV.", "Light of 589 nm lies above the direct gap, so the index there is the real part of a complex one, which we haven't tested and which can change fast with the wavelength. The mean index rises by 0.4346 from 656 to 486 nm, for an Abbe number of 4.0, which doesn't count, since the crystal absorbs at or near those wavelengths.", "Sunlight (AM1.5G) offers 24.5 mA/cm² above the band gap of 1.63 eV, of which a film 500 nm thick on a mirror, with no reflection at its front, absorbs 20.8. With only the radiative loss of a perfect absorber with that gap, a film's efficiency would be 25.5%."]}, "run_times": {"this_property": ["HSE06 single point (8 atoms, 4×4×4 k-mesh): 20 s on 16 vCPUs (Intel Xeon).", "r²SCAN+rVV10 single point with independent-particle optics (8 atoms, 4×4×4 k-mesh, 101 bands, k·p interpolation between the k-points): 83 s on 4 vCPUs (Intel Xeon).", "r²SCAN+rVV10 single point with independent-particle optics (8 atoms, 4×4×4 k-mesh, 1 k-point for the optics, 14 empty bands): 43 s on 4 vCPUs (Intel Xeon).", "Together these used 14 vCPU-minutes."]}}